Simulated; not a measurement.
{"formula": "Fe2Co2Al", "space_group": "R-3m", "property": "plasma frequency and Fermi velocity", "method": {"name": "r²SCAN", "program": "The DFT code and BoltzTraP2 26.3.1", "known_error": "In our tests on 28 metals, its plasma frequencies missed the measured ones by 13% in the median and were mostly too high, most of all in the magnets Fe and FeSn, at 1.7 and 2.6 times the measured."}, "notes": ["BoltzTraP2 interpolated the bands from 7334 irreducible k-points. The sums over the Fermi surface are at 300 K, without spin–orbit coupling. The plasma frequency is Drude's, unscreened. All electrons are taken to have one mean free path λ, which isn't calculated. Correlations that make electrons heavier are left out.", "These are the figures of the magnetic order that is given, and can change much with that order.", "The remaining notes are on the crystal's structure and ground state.", "r²SCAN puts the magnetic metals Cr, Fe and Co too low in energy beside many of their compounds, so one that has been made can seem unstable, most of all where that element is among its competing phases.", "r²SCAN can give a metal moments that are too large, or that the real one lacks, and can choose the wrong order."], "structure": {"cell": {"a": 4.01, "c": 12.512}, "sites": [["Fe", "6c", 0, 0, 0.2072], ["Co", "6c", 0, 0, 0.4031], ["Al", "3a", 0, 0, 0]], "relaxed_in": "r²SCAN", "starting_structure": "a calculated one from the Alexandria database"}, "values": {"plasma_frequency_eV": 6.37, "rms_fermi_velocity_1e5_m_per_s": 6.65, "resistivity_times_mean_free_path_1e-16_ohm_m2": 9.63, "lowest_plasma_frequency_eV": 6.02, "highest_plasma_frequency_eV": 6.53, "resistivity_times_mean_free_path_along_best_axis_1e-16_ohm_m2": 8.91, "resistivity_times_mean_free_path_along_worst_axis_1e-16_ohm_m2": 11.5, "spin_polarisation_of_current_percent": 75}, "ground_state": {"method": "r²SCAN", "program": "dft", "energy_above_hull_meV_per_atom": 40, "magnetic_order": "ferromagnetic"}, "notes_on_the_results": {"notes": ["The plasma frequency is 6.53 eV in the ab plane and 6.02 along c, with a root mean square of 6.37.", "The resistivity times λ is 8.91 × 10⁻¹⁶ Ω m² in the ab plane and 11.5 along c, with a harmonic mean of 9.63.", "The mean plasma frequency is 5.96 eV for the majority spin and 2.24 eV for the minority spin, which add in squares. In these sums the two spins have 0.16 and 0.25 states per eV and atom, with root-mean-square velocities of 10.0 and 2.99 × 10⁵ m/s. With one relaxation time, the current's spin polarisation is 75%, in favour of the majority spin."]}, "run_times": {"this_property": ["r²SCAN single point with band energies (5 atoms, 1,600 k-points, bands at 165 k-points, spin-polarised): 23 s on 4 vCPUs (AMD EPYC).", "r²SCAN single point with band energies, 21 runs (5 atoms, 1,600 k-points, spin-polarised): from 10 s (bands at 320 k-points) to 16 s (bands at 733 k-points) on 16 vCPUs (AMD EPYC), summing to 4.3 min.", "BoltzTraP2, band interpolation and Boltzmann transport, 4 runs (5 atoms, 9 bands): from 18 s (366 irreducible k-points) to 67 s (2,635 irreducible k-points) on 4 vCPUs (AMD EPYC), summing to 2.1 min.", "BoltzTraP2, band interpolation and Boltzmann transport (5 atoms, 9 bands, 7,334 irreducible k-points): 4.3 min on 32 vCPUs (AMD EPYC).", "Together these used 3.6 vCPU-hours."]}}